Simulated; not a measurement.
{"formula": "CaMgIn2", "space_group": "Fm-3m", "property": "plasma frequency and Fermi velocity", "method": {"name": "r²SCAN", "program": "The DFT code and BoltzTraP2 26.3.1", "known_error": "In our tests on 28 metals, its plasma frequencies missed the measured ones by 13% in the median and were mostly too high, most of all in the magnets Fe and FeSn, at 1.7 and 2.6 times the measured."}, "notes": ["The sums over the Fermi surface are at 300 K, without spin–orbit coupling. The plasma frequency is Drude's, unscreened. All electrons are taken to have one mean free path λ, which isn't calculated. Correlations that make electrons heavier are left out."], "caution": "Some of these results are doubtful; see the notes after them.", "values": {"plasma_frequency_eV": 4.95, "rms_fermi_velocity_1e5_m_per_s": 8.55, "resistivity_times_mean_free_path_1e-16_ohm_m2": 18.9}, "structure": {"cell": {"a": 7.384}, "sites": [["Ca", "4a", 0, 0, 0], ["Mg", "4b", 0.5, 0.5, 0.5], ["In", "8c", 0.25, 0.25, 0.25]], "relaxed_in": "r²SCAN", "starting_structure": "a calculated one from the Alexandria database"}, "ground_state": {"method": "r²SCAN", "program": "dft", "energy_above_hull_meV_per_atom": 70, "magnetic_order": "none"}, "notes_on_the_results": {"notes": ["On their own k-mesh, these sums have 0.32 states per eV and atom at the Fermi level.", "These figures aren't quite converged: between the two densest k-meshes that were used, the plasma frequency differs by 4%.", "A check of the slopes at some points suggests that the interpolation makes the plasma frequency about 4% too low."]}, "run_times": {"this_property": ["r²SCAN single point with band energies, 10 runs (4 atoms, 432 k-points): from 6 s (bands at 35 k-points) to 17 s (bands at 320 k-points) on 4 vCPUs (AMD EPYC), summing to 2.1 min.", "r²SCAN single point with band energies, 4 runs (4 atoms, 432 k-points): from 14 s (bands at 1,140 k-points) to 23 s (bands at 4,218 k-points) on 16 vCPUs (AMD EPYC), summing to 81 s.", "BoltzTraP2, band interpolation and Boltzmann transport, 6 runs (4 atoms, 3 bands): from 12 s (35 irreducible k-points) to 3.1 min (3,107 irreducible k-points) on 4 vCPUs (AMD EPYC), summing to 4.5 min.", "BoltzTraP2, band interpolation and Boltzmann transport (4 atoms, 3 bands, 8,436 irreducible k-points): 14 min on 32 vCPUs (AMD EPYC).", "Together these used 8.1 vCPU-hours."]}}